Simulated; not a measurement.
{"material": "amorphous Si₁O₀.₈N₀.₈ on Ge", "family": "amorphous insulators on silicon, germanium and other cubic channels", "design": {"channel": "Ge", "host": "Si", "guest": null, "share": 0.5, "nitrogen": 0.5}, "what": "one periodic stack of amorphous Si₁O₀.₈N₀.₈ and Ge(001), with two interfaces", "formula": "Ge88N54O55Si60", "method": "A stack is periodic, with two abrupt interfaces on Ge(001), and has no native oxide, interlayer, hydrogen or fixed charge. The insulator has just enough extra anions to take the electrons of the faces' cut bonds. The insulator was melted and quenched between the faces by the learned potential PET-MAD, with every mass set to 25 u, under restraints that keep the channel whole, its back bonds free of anions, the anions apart and the film unpolarised. Then r²SCAN relaxed it for up to about eight steps at one k-point, with the channel's inner planes held, and lined up the two sides by the potentials at their atoms. The insulator's edges are medians over 5 cells of the glass alone, which PET-MAD quenched and r²SCAN relaxed. They are from PBE0 with 1/ε∞ of exact exchange, in one snapshot of PET-MAD's zero-point and 300 K vibrations. The channel's edges are HSE06's at r²SCAN's lattice, with the valence edge raised as spin–orbit coupling raises r²SCAN's. The code is our DFT code, but for the channel's lattice and spin–orbit shift and the glass's ε∞, which are VASP's.", "check_against_measurements": {"summary": "This method failed its check, against internal photoemission from one group on 12 channels and photoemission from seven groups on silicon. Between channels, a change in the insulator's conduction edge over the channel's valence edge was 0.68 eV off (root mean square), where 0.5 was allowed and predicting no change gives 0.70. A change of insulator was 0.69 eV off for electrons, against 0.64, and 0.87 for holes, against 0.92. Without silica, both were about twice as far off as predicting no change. Against internal photoemission, the conduction edges of insulators other than silica lay 0.5 eV too low on silicon, on average, and 0.5 eV too high on germanium. Barriers for holes were 0.7 eV too high on average, and Al₂O₃'s and HfO₂'s on silicon 0.9 to 2.3 eV too high. Nine of the alloy channels weren't compared, SiGe among them. The channel's gap, which the barrier for electrons subtracts, is unchecked, as are the density, the permittivity and the bonds.", "properties": {}}, "caveats": ["The potential feels no long-range field, and it sets where the ions near the interface end up, and so the interface's dipole. Melting eight pairs again in r²SCAN moved their mean barriers by up to 0.7 eV, and the standard errors leave that out.", "A stack has a gap if r²SCAN gives it over 0.3 eV at its one k-point. The others are averaged in, and the mean is unsound if they are the majority.", "By our own rule, a cell is partly crystallised if its cations' strongest Bragg peak is over half a perfect crystal's. Glassy ones have 0.15 to 0.4 of it, and some lie between.", "The hybrid's gaps of these glasses can miss those of real films by about 2 eV either way. Silica's is 9.9 eV against a measured 8.9 (Afanas'ev and Stesmans, 2000)."], "this_stack": {"electron_barrier_ev": null, "hole_barrier_ev": null, "r2scan_gap_at_one_k_point_ev": 0.024}, "mean_of_all_stacks": {"electron_barrier_ev": null, "hole_barrier_ev": null, "percent_with_a_gap": 20.0}, "partly_crystallised": false, "strongest_bragg_peak_of_the_cations": 0.236, "mean_atom_of_the_channel_faces": {"bonds_to_insulator_anions": 1.75, "bonds_to_insulator_cations": 0.125, "bonds_along_the_face": 0.125, "share_with_under_four_bonds": 0.188}, "largest_force_left_ev_angstrom": 0.083, "quench_ps": 13.8, "structure_from_learned_potential": {"lattice_angstrom": [[11.361, 0.0, 0.0], [0.0, 11.361, 0.0], [0.0, 0.0, 33.452]], "sites_fractional": [["Ge", 0.9888, 0.9613, 0.4305], ["Ge", 0.2823, 0.3059, 0.4163], ["Ge", 0.0451, 0.5415, 0.4438], ["Ge", 0.2455, 0.7644, 0.4218], ["Ge", 0.4436, 0.9717, 0.4344], ["Ge", 0.7036, 0.3132, 0.4306], ["Ge", 0.4464, 0.4775, 0.4263], ["Ge", 0.7785, 0.7512, 0.4307], ["Ge", 0.1143, 0.4034, 0.3834], ["Ge", 0.3754, 0.1283, 0.384], ["Ge", 0.116, 0.8766, 0.3781], ["Ge", 0.3702, 0.6324, 0.3814], ["Ge", 0.6019, 0.4009, 0.3762], ["Ge", 0.8493, 0.1131, 0.3992], ["Ge", 0.6132, 0.8673, 0.3925], ["Ge", 0.8962, 0.6189, 0.3863], ["Ge", 0.9924, 0.251, 0.3466], ["Ge", 0.2497, 0.0051, 0.3403], ["Ge", 0.9965, 0.7471, 0.3384], ["Ge", 0.2489, 0.5053, 0.3385], ["Ge", 0.501, 0.2455, 0.3389], ["Ge", 0.7396, 0.9961, 0.346], ["Ge", 0.5037, 0.7519, 0.3417], ["Ge", 0.7576, 0.51, 0.3407], ["Ge", 0.125, 0.125, 0.2972], ["Ge", 0.375, 0.375, 0.2972], ["Ge", 0.125, 0.625, 0.2972], ["Ge", 0.375, 0.875, 0.2972], ["Ge", 0.625, 0.125, 0.2972], ["Ge", 0.875, 0.375, 0.2972], ["Ge", 0.625, 0.625, 0.2972], ["Ge", 0.875, 0.875, 0.2972], ["Ge", 0.0, 0.0, 0.2547], ["Ge", 0.25, 0.25, 0.2547], ["Ge", 0.0, 0.5, 0.2547], ["Ge", 0.25, 0.75, 0.2547], ["Ge", 0.5, 0.0, 0.2547], ["Ge", 0.75, 0.25, 0.2547], ["Ge", 0.5, 0.5, 0.2547], ["Ge", 0.75, 0.75, 0.2547], ["Ge", 0.125, 0.375, 0.2123], ["Ge", 0.375, 0.125, 0.2123], ["Ge", 0.125, 0.875, 0.2123], ["Ge", 0.375, 0.625, 0.2123], ["Ge", 0.625, 0.375, 0.2123], ["Ge", 0.875, 0.125, 0.2123], ["Ge", 0.625, 0.875, 0.2123], ["Ge", 0.875, 0.625, 0.2123], ["Ge", 0.0, 0.25, 0.1698], ["Ge", 0.25, 0.0, 0.1698], ["Ge", 0.0, 0.75, 0.1698], ["Ge", 0.25, 0.5, 0.1698], ["Ge", 0.5, 0.25, 0.1698], ["Ge", 0.75, 0.0, 0.1698], ["Ge", 0.5, 0.75, 0.1698], ["Ge", 0.75, 0.5, 0.1698], ["Ge", 0.125, 0.125, 0.1274], ["Ge", 0.375, 0.375, 0.1274], ["Ge", 0.125, 0.625, 0.1274], ["Ge", 0.375, 0.875, 0.1274], ["Ge", 0.625, 0.125, 0.1274], ["Ge", 0.875, 0.375, 0.1274], ["Ge", 0.625, 0.625, 0.1274], ["Ge", 0.875, 0.875, 0.1274], ["Ge", 0.9961, 0.0016, 0.0849], ["Ge", 0.2528, 0.2454, 0.0853], ["Ge", 0.0007, 0.4967, 0.0881], ["Ge", 0.2631, 0.7427, 0.0853], ["Ge", 0.5042, 0.9955, 0.0815], ["Ge", 0.7486, 0.2454, 0.0844], ["Ge", 0.5046, 0.4983, 0.0876], ["Ge", 0.7491, 0.7561, 0.0825], ["Ge", 0.1219, 0.3713, 0.047], ["Ge", 0.3786, 0.1271, 0.041], ["Ge", 0.1281, 0.8694, 0.0498], ["Ge", 0.3971, 0.6199, 0.0419], ["Ge", 0.6256, 0.3791, 0.0446], ["Ge", 0.8641, 0.1167, 0.0399], ["Ge", 0.632, 0.8793, 0.0333], ["Ge", 0.8754, 0.6165, 0.0471], ["Ge", 0.9683, 0.2774, 0.0049], ["Ge", 0.2451, 0.9927, 0.0062], ["Ge", 0.0367, 0.7093, 0.012], ["Ge", 0.2501, 0.4959, 0.0083], ["Ge", 0.4659, 0.2937, 0.0022], ["Ge", 0.7388, 0.0191, 0.9843], ["Ge", 0.554, 0.7033, 0.9932], ["Ge", 0.765, 0.4915, 0.0013], ["O", 0.0765, 0.8024, 0.7394], ["O", 0.9765, 0.7838, 0.8059], ["O", 0.3724, 0.8755, 0.8023], ["Si", 0.5809, 0.4997, 0.5738], ["Si", 0.5471, 0.3358, 0.7308], ["O", 0.8747, 0.5781, 0.5702], ["O", 0.5367, 0.7383, 0.836], ["Si", 0.5944, 0.9356, 0.727], ["O", 0.0351, 0.379, 0.805], ["O", 0.7915, 0.3541, 0.5576], ["Si", 0.9214, 0.2898, 0.5537], ["Si", 0.3299, 0.0105, 0.8106], ["Si", 0.6911, 0.2836, 0.813], ["N", 0.7929, 0.3788, 0.8365], ["Si", 0.9081, 0.0365, 0.578], ["Si", 0.7709, 0.7548, 0.6929], ["O", 0.642, 0.9363, 0.8594], ["O", 0.9249, 0.4257, 0.6978], ["Si", 0.0783, 0.0413, 0.8525], ["N", 0.1611, 0.8259, 0.516], ["N", 0.041, 0.5297, 0.634], ["Si", 0.2703, 0.2191, 0.5027], ["N", 0.6713, 0.7415, 0.9055], ["N", 0.9327, 0.9968, 0.8438], ["Si", 0.3844, 0.6752, 0.6054], ["O", 0.4651, 0.7334, 0.9517], ["N", 0.6172, 0.4866, 0.8977], ["N", 0.2685, 0.1335, 0.6819], ["N", 0.5945, 0.9454, 0.6291], ["N", 0.3735, 0.41, 0.9052], ["O", 0.9307, 0.9824, 0.5334], ["N", 0.7621, 0.2867, 0.9128], ["N", 0.7659, 0.0097, 0.5923], ["O", 0.2043, 0.2815, 0.7413], ["Si", 0.9823, 0.8491, 0.6342], ["Si", 0.4516, 0.3807, 0.8112], ["Si", 0.6416, 0.7946, 0.8624], ["Si", 0.7351, 0.8887, 0.622], ["Si", 0.7401, 0.8262, 0.7797], ["N", 0.8428, 0.8505, 0.6587], ["N", 0.0114, 0.7648, 0.9623], ["Si", 0.1349, 0.687, 0.9425], ["Si", 0.4138, 0.0753, 0.8994], ["N", 0.2278, 0.2249, 0.4562], ["Si", 0.7556, 0.1716, 0.743], ["O", 0.7266, 0.7623, 0.5972], ["O", 0.3465, 0.2842, 0.8067], ["O", 0.0916, 0.1305, 0.8899], ["Si", 0.6551, 0.093, 0.4839], ["Si", 0.7459, 0.4197, 0.8839], ["N", 0.2537, 0.6714, 0.7048], ["N", 0.511, 0.0398, 0.4796], ["N", 0.4681, 0.4372, 0.7625], ["N", 0.6204, 0.2167, 0.6083], ["Si", 0.1879, 0.4744, 0.638], ["Si", 0.3634, 0.5477, 0.7827], ["Si", 0.5549, 0.2364, 0.5583], ["N", 0.9903, 0.5522, 0.8425], ["O", 0.995, 0.6569, 0.6954], ["N", 0.6672, 0.2821, 0.762], ["O", 0.4107, 0.2267, 0.5183], ["N", 0.8851, 0.8586, 0.4569], ["Si", 0.3762, 0.088, 0.7125], ["Si", 0.1869, 0.7182, 0.5442], ["N", 0.9276, 0.7755, 0.8879], ["O", 0.9834, 0.9797, 0.9263], ["O", 0.8067, 0.8928, 0.9595], ["N", 0.435, 0.0659, 0.8467], ["O", 0.4084, 0.9389, 0.9146], ["O", 0.0993, 0.8253, 0.6609], ["O", 0.8334, 0.2022, 0.7051], ["N", 0.2765, 0.061, 0.5153], ["Si", 0.8258, 0.0645, 0.8134], ["Si", 0.3241, 0.2296, 0.7621], ["N", 0.6686, 0.5955, 0.9723], ["N", 0.6325, 0.8209, 0.6941], ["Si", 0.9249, 0.8526, 0.9347], ["O", 0.5664, 0.328, 0.8337], ["O", 0.308, 0.5774, 0.6363], ["N", 0.5066, 0.5312, 0.4706], ["O", 0.2236, 0.4112, 0.5966], ["Si", 0.761, 0.3109, 0.5114], ["O", 0.9456, 0.1738, 0.5794], ["N", 0.7713, 0.6047, 0.6769], ["Si", 0.631, 0.5228, 0.6686], ["N", 0.3202, 0.3593, 0.9835], ["O", 0.2142, 0.3874, 0.6741], ["Si", 0.9256, 0.5497, 0.6743], ["Si", 0.6931, 0.6081, 0.9201], ["O", 0.157, 0.6568, 0.4476], ["Si", 0.4268, 0.0779, 0.5208], ["N", 0.878, 0.3934, 0.9771], ["Si", 0.8391, 0.7183, 0.571], ["O", 0.2947, 0.7355, 0.5751], ["O", 0.6765, 0.0542, 0.7319], ["N", 0.5563, 0.3062, 0.9546], ["N", 0.9739, 0.7469, 0.5962], ["Si", 0.5872, 0.0671, 0.8551], ["O", 0.8259, 0.7792, 0.5283], ["O", 0.2169, 0.5379, 0.7876], ["N", 0.3124, 0.8856, 0.4541], ["O", 0.4169, 0.6749, 0.772], ["O", 0.4815, 0.6016, 0.5824], ["Si", 0.5103, 0.4074, 0.9177], ["N", 0.5092, 0.0857, 0.5635], ["O", 0.6534, 0.5499, 0.5351], ["O", 0.1488, 0.06, 0.9718], ["Si", 0.0079, 0.5996, 0.5891], ["Si", 0.0768, 0.5208, 0.7992], ["N", 0.6233, 0.377, 0.6866], ["N", 0.3304, 0.0788, 0.7646], ["O", 0.0924, 0.0022, 0.4674], ["O", 0.0208, 0.3853, 0.5619], ["Si", 0.3727, 0.6507, 0.6783], ["N", 0.5663, 0.1198, 0.9032], ["N", 0.2409, 0.7669, 0.925], ["N", 0.5947, 0.855, 0.7716], ["O", 0.8246, 0.3115, 0.6408], ["Si", 0.9691, 0.7304, 0.7601], ["O", 0.8008, 0.9519, 0.7857], ["Si", 0.1854, 0.2509, 0.6925], ["O", 0.2135, 0.3387, 0.5242], ["Si", 0.8462, 0.902, 0.5048], ["N", 0.7254, 0.4075, 0.4743], ["Si", 0.2072, 0.9437, 0.4899], ["O", 0.0445, 0.2395, 0.6783], ["N", 0.7225, 0.1561, 0.4411], ["O", 0.0019, 0.592, 0.7662], ["N", 0.4651, 0.9658, 0.7019], ["O", 0.9703, 0.3531, 0.8882], ["N", 0.7023, 0.1378, 0.8313], ["N", 0.9886, 0.2159, 0.9539], ["N", 0.4442, 0.2257, 0.7276], ["Si", 0.6458, 0.5414, 0.4855], ["Si", 0.5141, 0.8709, 0.6631], ["Si", 0.6204, 0.0652, 0.5986], ["O", 0.8585, 0.1606, 0.779], ["Si", 0.9123, 0.2923, 0.6795], ["O", 0.0689, 0.5924, 0.9135], ["O", 0.7197, 0.6532, 0.4677], ["O", 0.7263, 0.9785, 0.4995], ["Si", 0.9535, 0.6181, 0.8865], ["Si", 0.0605, 0.0953, 0.9362], ["N", 0.4225, 0.7619, 0.6455], ["Si", 0.9447, 0.4065, 0.8424], ["Si", 0.3595, 0.8303, 0.9421], ["N", 0.8226, 0.7569, 0.7439], ["Si", 0.9022, 0.3178, 0.9304], ["O", 0.9914, 0.9754, 0.6117], ["O", 0.4014, 0.5044, 0.8282], ["Si", 0.1543, 0.428, 0.5548], ["O", 0.8963, 0.2566, 0.5063], ["O", 0.5033, 0.5831, 0.6851], ["N", 0.6432, 0.4704, 0.6196], ["N", 0.1928, 0.0072, 0.8292], ["Si", 0.1244, 0.7368, 0.6989], ["N", 0.3264, 0.1632, 0.9263], ["O", 0.5215, 0.376, 0.5598], ["N", 0.1532, 0.6108, 0.9884], ["O", 0.7659, 0.7819, 0.8284], ["Si", 0.6784, 0.3279, 0.6372], ["Si", 0.9082, 0.8407, 0.8426], ["N", 0.124, 0.583, 0.554], ["Si", 0.3243, 0.303, 0.9344], ["O", 0.3484, 0.8926, 0.9874], ["Si", 0.4766, 0.7859, 0.7948], ["Si", 0.6503, 0.2025, 0.9328], ["N", 0.8258, 0.5418, 0.9028], ["N", 0.6542, 0.2079, 0.5183]]}, "structure_after_r2scan": {"lattice_angstrom": [[11.361, 0.0, 0.0], [0.0, 11.361, 0.0], [0.0, 0.0, 33.452]], "sites_fractional": [["Ge", 0.9943, 0.9602, 0.4284], ["Ge", 0.2888, 0.3147, 0.4169], ["Ge", 0.0519, 0.5421, 0.444], ["Ge", 0.2522, 0.7626, 0.4193], ["Ge", 0.4514, 0.9707, 0.4323], ["Ge", 0.71, 0.319, 0.4277], ["Ge", 0.4511, 0.4805, 0.4256], ["Ge", 0.7859, 0.7504, 0.429], ["Ge", 0.1099, 0.4019, 0.3815], ["Ge", 0.3746, 0.1256, 0.3825], ["Ge", 0.1185, 0.8732, 0.3769], ["Ge", 0.3736, 0.6302, 0.3797], ["Ge", 0.6006, 0.4017, 0.3748], ["Ge", 0.8555, 0.1107, 0.3974], ["Ge", 0.619, 0.8681, 0.3895], ["Ge", 0.8996, 0.6131, 0.3844], ["Ge", 0.9913, 0.2488, 0.3461], ["Ge", 0.249, 0.0038, 0.3395], ["Ge", 0.9969, 0.7452, 0.3377], ["Ge", 0.2481, 0.5031, 0.3383], ["Ge", 0.499, 0.2457, 0.3384], ["Ge", 0.7442, 0.9975, 0.3446], ["Ge", 0.5053, 0.751, 0.3405], ["Ge", 0.7576, 0.5095, 0.3397], ["Ge", 0.125, 0.125, 0.2972], ["Ge", 0.375, 0.375, 0.2972], ["Ge", 0.125, 0.625, 0.2972], ["Ge", 0.375, 0.875, 0.2972], ["Ge", 0.625, 0.125, 0.2972], ["Ge", 0.875, 0.375, 0.2972], ["Ge", 0.625, 0.625, 0.2972], ["Ge", 0.875, 0.875, 0.2972], ["Ge", 0.0, 0.0, 0.2547], ["Ge", 0.25, 0.25, 0.2547], ["Ge", 0.0, 0.5, 0.2547], ["Ge", 0.25, 0.75, 0.2547], ["Ge", 0.5, 0.0, 0.2547], ["Ge", 0.75, 0.25, 0.2547], ["Ge", 0.5, 0.5, 0.2547], ["Ge", 0.75, 0.75, 0.2547], ["Ge", 0.125, 0.375, 0.2123], ["Ge", 0.375, 0.125, 0.2123], ["Ge", 0.125, 0.875, 0.2123], ["Ge", 0.375, 0.625, 0.2123], ["Ge", 0.625, 0.375, 0.2123], ["Ge", 0.875, 0.125, 0.2123], ["Ge", 0.625, 0.875, 0.2123], ["Ge", 0.875, 0.625, 0.2123], ["Ge", 0.0, 0.25, 0.1698], ["Ge", 0.25, 0.0, 0.1698], ["Ge", 0.0, 0.75, 0.1698], ["Ge", 0.25, 0.5, 0.1698], ["Ge", 0.5, 0.25, 0.1698], ["Ge", 0.75, 0.0, 0.1698], ["Ge", 0.5, 0.75, 0.1698], ["Ge", 0.75, 0.5, 0.1698], ["Ge", 0.125, 0.125, 0.1274], ["Ge", 0.375, 0.375, 0.1274], ["Ge", 0.125, 0.625, 0.1274], ["Ge", 0.375, 0.875, 0.1274], ["Ge", 0.625, 0.125, 0.1274], ["Ge", 0.875, 0.375, 0.1274], ["Ge", 0.625, 0.625, 0.1274], ["Ge", 0.875, 0.875, 0.1274], ["Ge", 0.9978, 0.0004, 0.0847], ["Ge", 0.2523, 0.2461, 0.0848], ["Ge", 0.0004, 0.4967, 0.0874], ["Ge", 0.2635, 0.7427, 0.0849], ["Ge", 0.5033, 0.9953, 0.0812], ["Ge", 0.7492, 0.2433, 0.0837], ["Ge", 0.5052, 0.4985, 0.0868], ["Ge", 0.7497, 0.7552, 0.0823], ["Ge", 0.1209, 0.371, 0.0457], ["Ge", 0.3766, 0.1268, 0.0397], ["Ge", 0.1286, 0.8681, 0.0483], ["Ge", 0.397, 0.6202, 0.0404], ["Ge", 0.6271, 0.379, 0.0434], ["Ge", 0.8658, 0.1144, 0.0386], ["Ge", 0.6318, 0.8774, 0.033], ["Ge", 0.8753, 0.616, 0.0454], ["Ge", 0.9684, 0.2763, 0.0031], ["Ge", 0.2456, 0.9911, 0.0043], ["Ge", 0.0371, 0.7092, 0.0101], ["Ge", 0.2505, 0.4949, 0.0073], ["Ge", 0.4671, 0.2934, 0.0011], ["Ge", 0.7388, 0.0154, 0.9835], ["Ge", 0.555, 0.7029, 0.9909], ["Ge", 0.7649, 0.4905, 0.9991], ["O", 0.0797, 0.8033, 0.7365], ["O", 0.9811, 0.785, 0.8041], ["O", 0.3776, 0.8754, 0.7992], ["Si", 0.5869, 0.4988, 0.5718], ["Si", 0.5517, 0.3361, 0.7291], ["O", 0.8817, 0.5768, 0.5661], ["O", 0.5423, 0.7356, 0.8325], ["Si", 0.5998, 0.9347, 0.7241], ["O", 0.0372, 0.3797, 0.8025], ["O", 0.7968, 0.3552, 0.5548], ["Si", 0.9266, 0.2906, 0.5512], ["Si", 0.3338, 0.0094, 0.8084], ["Si", 0.6938, 0.2831, 0.8108], ["N", 0.795, 0.3788, 0.8339], ["Si", 0.9126, 0.034, 0.5751], ["Si", 0.7776, 0.7537, 0.6905], ["O", 0.6439, 0.9353, 0.8554], ["O", 0.9331, 0.4252, 0.6956], ["Si", 0.0816, 0.0392, 0.8496], ["N", 0.17, 0.821, 0.5114], ["N", 0.0468, 0.5276, 0.6309], ["Si", 0.2719, 0.2169, 0.4995], ["N", 0.6743, 0.7407, 0.9026], ["N", 0.9356, 0.9956, 0.8408], ["Si", 0.3891, 0.673, 0.6029], ["O", 0.4694, 0.7361, 0.9489], ["N", 0.6191, 0.4852, 0.895], ["N", 0.2769, 0.1353, 0.6789], ["N", 0.5974, 0.941, 0.6244], ["N", 0.3753, 0.4105, 0.9036], ["O", 0.9371, 0.9809, 0.5302], ["N", 0.764, 0.2849, 0.9104], ["N", 0.7707, 0.0051, 0.589], ["O", 0.2071, 0.2804, 0.7383], ["Si", 0.9882, 0.8474, 0.6314], ["Si", 0.453, 0.3794, 0.809], ["Si", 0.6446, 0.7939, 0.8597], ["Si", 0.74, 0.8845, 0.6193], ["Si", 0.7444, 0.8251, 0.7773], ["N", 0.8488, 0.8477, 0.6553], ["N", 0.0139, 0.7657, 0.9601], ["Si", 0.1363, 0.6867, 0.9406], ["Si", 0.4158, 0.0761, 0.8972], ["N", 0.2259, 0.2246, 0.4527], ["Si", 0.76, 0.1711, 0.7407], ["O", 0.7315, 0.758, 0.5944], ["O", 0.3483, 0.2825, 0.804], ["O", 0.0965, 0.1224, 0.8881], ["Si", 0.6647, 0.0954, 0.4801], ["Si", 0.7481, 0.418, 0.882], ["N", 0.2583, 0.671, 0.7018], ["N", 0.5201, 0.0434, 0.4759], ["N", 0.4688, 0.4353, 0.76], ["N", 0.6335, 0.2141, 0.606], ["Si", 0.1934, 0.4739, 0.6354], ["Si", 0.3658, 0.5471, 0.7808], ["Si", 0.5752, 0.2373, 0.557], ["N", 0.9921, 0.5522, 0.8403], ["O", 0.0006, 0.6568, 0.6919], ["N", 0.6708, 0.2813, 0.7594], ["O", 0.4127, 0.2307, 0.5108], ["N", 0.8944, 0.8539, 0.4548], ["Si", 0.3822, 0.086, 0.7102], ["Si", 0.1927, 0.7159, 0.5413], ["N", 0.9302, 0.7758, 0.8861], ["O", 0.9722, 0.9835, 0.9253], ["O", 0.8047, 0.8862, 0.9597], ["N", 0.437, 0.0659, 0.844], ["O", 0.4085, 0.9389, 0.9117], ["O", 0.1055, 0.8245, 0.6579], ["O", 0.8373, 0.2028, 0.7025], ["N", 0.2848, 0.0607, 0.511], ["Si", 0.8277, 0.0632, 0.811], ["Si", 0.326, 0.229, 0.7597], ["N", 0.6684, 0.5934, 0.9693], ["N", 0.6393, 0.822, 0.6902], ["Si", 0.9234, 0.8521, 0.9335], ["O", 0.5681, 0.3263, 0.8307], ["O", 0.3139, 0.5755, 0.6339], ["N", 0.5073, 0.5358, 0.4702], ["O", 0.2314, 0.4112, 0.5937], ["Si", 0.7692, 0.3151, 0.5081], ["O", 0.9472, 0.1718, 0.5753], ["N", 0.777, 0.6033, 0.674], ["Si", 0.6369, 0.5222, 0.6665], ["N", 0.3215, 0.3591, 0.982], ["O", 0.2209, 0.3849, 0.6708], ["Si", 0.931, 0.5488, 0.6718], ["Si", 0.6945, 0.6072, 0.9174], ["O", 0.1656, 0.6515, 0.4443], ["Si", 0.4353, 0.0859, 0.5167], ["N", 0.878, 0.3917, 0.9747], ["Si", 0.8448, 0.7163, 0.5683], ["O", 0.2994, 0.7336, 0.5726], ["O", 0.6798, 0.0549, 0.7282], ["N", 0.5564, 0.3058, 0.9527], ["N", 0.9802, 0.7455, 0.5928], ["Si", 0.5889, 0.0668, 0.8528], ["O", 0.8281, 0.7788, 0.5258], ["O", 0.2195, 0.5381, 0.7851], ["N", 0.32, 0.885, 0.4507], ["O", 0.4204, 0.6733, 0.7692], ["O", 0.4831, 0.5968, 0.5792], ["Si", 0.5121, 0.4089, 0.9163], ["N", 0.5175, 0.0929, 0.5597], ["O", 0.6587, 0.5525, 0.5334], ["O", 0.1498, 0.0507, 0.9682], ["Si", 0.0135, 0.5977, 0.5863], ["Si", 0.0794, 0.5215, 0.7975], ["N", 0.6269, 0.3761, 0.6842], ["N", 0.3356, 0.0777, 0.7615], ["O", 0.1016, 0.0008, 0.4641], ["O", 0.0263, 0.3831, 0.5616], ["Si", 0.3782, 0.65, 0.6761], ["N", 0.5681, 0.1208, 0.9004], ["N", 0.2429, 0.7663, 0.923], ["N", 0.5988, 0.8516, 0.7678], ["O", 0.8319, 0.3134, 0.6385], ["Si", 0.9743, 0.7319, 0.7586], ["O", 0.8024, 0.9519, 0.7826], ["Si", 0.1895, 0.251, 0.6898], ["O", 0.2118, 0.3335, 0.5214], ["Si", 0.8525, 0.9001, 0.5022], ["N", 0.7275, 0.4121, 0.4717], ["Si", 0.2158, 0.9413, 0.4869], ["O", 0.0498, 0.2371, 0.6751], ["N", 0.7326, 0.1609, 0.4373], ["O", 0.0075, 0.5932, 0.7635], ["N", 0.4711, 0.9653, 0.6983], ["O", 0.9711, 0.3511, 0.8855], ["N", 0.7035, 0.1368, 0.828], ["N", 0.9934, 0.2167, 0.9516], ["N", 0.4472, 0.225, 0.7246], ["Si", 0.6476, 0.5453, 0.4841], ["Si", 0.5199, 0.8693, 0.6601], ["Si", 0.6262, 0.0624, 0.5958], ["O", 0.8624, 0.1588, 0.7763], ["Si", 0.9183, 0.2922, 0.6775], ["O", 0.0709, 0.5927, 0.9113], ["O", 0.7202, 0.6566, 0.4651], ["O", 0.7353, 0.9787, 0.494], ["Si", 0.9551, 0.618, 0.8845], ["Si", 0.0596, 0.0924, 0.9344], ["N", 0.4284, 0.7597, 0.6426], ["Si", 0.9467, 0.4062, 0.8401], ["Si", 0.3618, 0.8312, 0.94], ["N", 0.8282, 0.7571, 0.7413], ["Si", 0.9038, 0.3161, 0.9283], ["O", 0.9969, 0.9732, 0.6083], ["O", 0.4039, 0.5032, 0.826], ["Si", 0.1592, 0.4256, 0.5527], ["O", 0.906, 0.2654, 0.5028], ["O", 0.5092, 0.5825, 0.6824], ["N", 0.6481, 0.4689, 0.6174], ["N", 0.1942, 0.0074, 0.8244], ["Si", 0.1288, 0.7366, 0.6965], ["N", 0.3281, 0.1644, 0.9238], ["O", 0.5325, 0.3734, 0.5563], ["N", 0.1542, 0.6111, 0.9864], ["O", 0.7696, 0.7807, 0.8256], ["Si", 0.6857, 0.3275, 0.6358], ["Si", 0.911, 0.8398, 0.8409], ["N", 0.1289, 0.5803, 0.5502], ["Si", 0.3274, 0.3035, 0.9332], ["O", 0.3498, 0.8924, 0.985], ["Si", 0.4809, 0.7845, 0.792], ["Si", 0.6515, 0.2017, 0.9314], ["N", 0.8276, 0.5417, 0.9002], ["N", 0.6655, 0.2092, 0.5146]]}, "definitions": "The barrier for holes is the channel's valence edge less the insulator's, and that for electrons is the insulator's conduction edge less the channel's. By our own rule, the glass's valence edge passes over one filled level for every 20 anions, which in oxides usually puts it 0.2 to 0.7 eV under the highest, and with nitrogen can put it further. Its conduction edge passes over up to as many empty levels that are spread over fewer than ten atoms.", "notes_on_the_results": {"why_null": "Most of this design's stacks have no gap, so charge can cross their interfaces and pin the line-up. The mean barriers are left null, as are those of each stack with no gap."}, "run_times": ["r²SCAN and HSE06 on the channel's crystal in our DFT code (8 atoms): 44 s on 16 vCPUs (Intel Xeon).", "melt, quench and vibrations of the glass with PET-MAD, 6 runs (125 atoms): 1,807 to 3,124 s each on 4 vCPUs (AMD EPYC).", "r²SCAN relaxation of the glass in our DFT code, 5 runs (125 atoms): 89 to 434 s each on 16 vCPUs (AMD EPYC).", "levels of the glass in our DFT code, once with HSE06 and twice with dielectric-dependent PBE0, 5 runs (125 atoms): 281 to 481 s each on 16 vCPUs (AMD EPYC, Intel Xeon).", "r²SCAN relaxation of the glass in our DFT code, with no result: 279 s on 16 vCPUs (AMD EPYC).", "melt and quench of the insulator on the channel with PET-MAD, 10 runs (257 atoms): 846 to 3,329 s each on 16 vCPUs (AMD EPYC, Intel Xeon).", "r²SCAN relaxation of the stack in our DFT code, 10 runs (257 atoms): 271 to 1,049 s each on 16 vCPUs (AMD EPYC, Intel Xeon)."]}